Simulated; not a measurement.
{"material": "amorphous Al₅₄Mg₂₈Ti₁₀Si₈ oxide", "family": "silicate, aluminate and oxynitride glasses", "design": {"Al": 54, "Mg": 28, "Sr": 0, "La": 0, "Y": 0, "Sc": 0, "Ta": 0, "Ti": 10, "nitrogen": 0}, "nominal_atomic_percent": {"Al": 22.04, "Mg": 11.43, "Ti": 4.08, "Si": 3.27, "O": 59.18}, "method": "A learned potential (a NEP fitted to r²SCAN) cooled 16 melts of about 399 atoms from 3352 K at 7 K/ps in LAMMPS. Anions were kept from pairing in the melts, and any percentage of N in the name is of the anions. The densities and neighbours are the potential's, at 300 K, over the 16 that stayed amorphous. The mean coordination counts the anions around a cation, which lie within 2.4 Å of Al, 2.7 Å of Mg, 2.1 Å of Si and 2.55 Å of Ti. The neighbours are counted in the same way. The rest are means over small cells, which the potential quenched faster. r²SCAN in the DFT code relaxed the atoms without spin, in a cell whose volume the potential had set, and HSE06 was run on the result. A gap lies between a cell's highest filled and lowest empty levels at Γ, so tail and defect states count. The formation energy is from the elements' crystals and O₂ and N₂ molecules, with no correction. The quench is many orders of magnitude faster than any real melt's, and the glass has no hydrogen or pores, so a deposited film may be denser or lighter. This composition may crystallise or unmix when it is really melted.", "check_against_measurements": {"summary": "This method's density was compared with 56 measurements on bulk silicate, aluminate and oxynitride glasses, of which 23 were new after the potential's last refit. It was 4% low on average and 11% low at worst, in the only glass with Ta, and a change between two glasses was off by 3.7% (root mean square). Only one glass had Ti, and every one with nitrogen also had Mg, Sr, Sc, Y or La. The number density is the same quantity over the known mean mass, so it has the same errors. No deposited film was compared, and nor was any gap, formation energy or coordination number.", "properties": {"density": {"bar": "met", "least_change_taken_as_resolved": "8%"}, "number density": {"bar": "met", "least_change_taken_as_resolved": "8%"}}}, "density_g_per_cm3": {"mean": 2.936, "standard_error": 0.014}, "atoms_per_nm3": {"mean": 83.945, "standard_error": 0.391}, "mean_coordination": {"mean": 4.55, "standard_error": 0.013}, "formation_energy_ev_per_atom": {"mean": -3.061, "standard_error": 0.004}, "r2scan_gap_ev": {"mean": 3.662, "standard_error": 0.112}, "hse06_gap_ev": {"mean": 5.03, "standard_error": 0.12}, "each_glass_density_g_per_cm3": [2.985, 2.877, 2.998, 2.922, 2.976, 2.908, 2.957, 3.011, 2.975, 2.875, 2.933, 2.839, 2.882, 2.953, 3.006, 2.883], "neighbours": {"Al": {"O": {"number": 4.299, "distance_angstrom": 1.808}}, "Mg": {"O": {"number": 4.974, "distance_angstrom": 2.102}}, "Si": {"O": {"number": 4.01, "distance_angstrom": 1.637}}, "Ti": {"O": {"number": 5.146, "distance_angstrom": 1.952}}}, "small_cells": {"asked": 6, "relaxed": 6, "with_hse06": 6, "whose_relaxation_ended_early": 0, "with_crystalline_order": 0}, "run_times": ["a learned potential's quench at 7 K/ps in LAMMPS, 4 melts to a run, 4 runs (399 to 400 atoms): 3,070 to 3,106 s each on 4 vCPUs (AMD EPYC).", "a learned potential's quench of 6 small cells in LAMMPS (81 atoms): 233 s on 4 vCPUs (AMD EPYC).", "r²SCAN relaxation, 6 runs (81 to 83 atoms): 24 to 71 s each on 16 vCPUs (AMD EPYC, Intel Xeon).", "r²SCAN single point, 6 runs (81 to 83 atoms): 6 to 14 s each on 16 vCPUs (AMD EPYC, Intel Xeon).", "HSE06 single point, 6 runs (81 to 83 atoms): 12 to 31 s each on 16 vCPUs (AMD EPYC, Intel Xeon)."]}